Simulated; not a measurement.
{"formula": "SrS4O13", "space_group": "C2/c", "property": "band gap", "method": {"name": "HSE06, without phonons or spin–orbit coupling, but for the values that name the coupling", "program": "dft"}, "values": {"band_gap_eV": 7.05, "gap_type": "direct", "valence_top_at": "Γ", "conduction_bottom_at": "Γ", "least_direct_gap_eV": 7.05, "band_gap_with_spin_orbit_eV": 7.05}, "structure": {"cell": {"a": 9.079, "b": 11.556, "c": 9.392, "beta": 98.34}, "sites": [["Sr", "4e", 0, 0.1926, 0.25], ["S", "8f", 0.1006, 0.3307, 0.8845], ["S", "8f", 0.2389, 0.0534, 0.5778], ["O", "4e", 0, 0.6045, 0.25], ["O", "8f", 0.006, 0.2611, 0.9577], ["O", "8f", 0.1254, 0.0072, 0.1388], ["O", "8f", 0.1456, 0.4373, 0.9756], ["O", "8f", 0.1537, 0.3837, 0.3256], ["O", "8f", 0.1987, 0.1017, 0.4371], ["O", "8f", 0.2223, 0.2775, 0.8298]], "relaxed_in": "r²SCAN", "starting_structure": "a guess, made by putting other elements into another crystal's structure, and relaxing or resizing it with learned potentials"}, "ground_state": {"method": "r²SCAN", "program": "dft", "energy_above_hull_meV_per_atom": 0, "band_gap_eV": 5.73, "magnetic_order": "none"}, "notes_on_the_results": {"notes": ["Spin–orbit coupling doesn't change the gap in r²SCAN on this structure, and so is taken not to change HSE06's."], "on_the_method": {"known_error": "In our tests on 19 crystals other than halides to which it gave over 6 eV, HSE06 missed the measured gap, mostly an edge of absorption, by 0.65 eV on average, and was usually too narrow."}}, "run_times": {"this_property": ["HSE06 single point with band energies (36 atoms, 12 k-points, bands at 4 k-points): 24 s on 16 vCPUs (AMD EPYC).", "r²SCAN+SOC single point with band energies (36 atoms, 18 k-points, with a search for the band edges over many further k-points): 28 s on 16 vCPUs (AMD EPYC).", "Together these used 14 vCPU-minutes.", "Of these, the runs added for a study of the band edges with spin–orbit coupling (methods run: r²SCAN+SOC) used 7.5 vCPU-minutes.", "A calculation may also rest on runs that weren't added for it."]}}